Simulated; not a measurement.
{"formula": "BaYCuSe3", "space_group": "Cmcm", "property": "core-level shift in X-ray photoemission", "of": {"line": "Y 3d", "reference": "yttrium, in space group 194"}, "method": {"name": "r²SCAN without spin–orbit coupling, with a core electron taken out of one atom in a supercell of 36 atoms, and the valence electrons relaxed (ΔSCF). Our own script subtracts the reference crystal's result", "program": "VASP 6.6.1, with our DFT code and pydefect 0.10.1 for a charged supercell's images", "known_error": "In our tests on 31 lines of mostly covalent crystals with a gap and no oxygen or halogen, it missed the measured shifts by 0.3 eV on average, usually too high, and by about 0.9 in diamond, AlN and ZnS, while in ionic oxides most shifts were about 1 eV too high."}, "notes": ["The hole leaves the supercell charged. The screening part includes a correction of +0.31 eV for its periodic images, with the electrons' permittivity of 6.2 to 7.0 that our DFT code gives in r²SCAN.", "Counted from the valence band's top, as the known error's measurements of such crystals are too, a shift tells as much of that top as of the atom's charge. Counted from the Fermi level, as most spectra are, the line would lie higher by up to that top's real distance from the conduction band. The top is r²SCAN's, whose error differs between kinds of state, so a small shift between two crystals with unlike tops may be the functional's.", "A positive shift is a higher binding energy than the reference's. The initial-state part is from the level's depth in the ground state, and the screening part is positive where the hole is screened less well than in the reference. Satellites, vibrations and surfaces are left out.", "The level's depth is from the crystal's own cell, and the screening part from two runs of the supercell with the same settings, with the hole and without. There the hole's atom is a species of its own, and the others may have softer PAW files.", "The reference was calculated at its measured structure.", "The remaining notes are on the crystal's structure and ground state.", "r²SCAN+rVV10 puts Cu's and Ag's filled d levels too high, so such a compound's gap is typically 0.6 to 1.1 eV too narrow, and can close."], "structure": {"cell": {"a": 4.148, "b": 13.908, "c": 10.591}, "sites": [["Ba", "4c", 0, 0.2538, 0.25], ["Y", "4a", 0, 0, 0], ["Cu", "4c", 0, 0.533, 0.25], ["Se", "4c", 0, 0.9321, 0.25], ["Se", "8f", 0, 0.3648, 0.5616]], "relaxed_in": "r²SCAN+rVV10", "starting_structure": "a calculated one from the Materials Project"}, "values": {"binding_energy_from_the_valence_band_top_eV": 156.92, "binding_energy_shift_eV": 1.12, "initial_state_part_eV": -0.08, "screening_part_eV": 1.21, "counted_from": "the valence band's top", "reference_counted_from": "the Fermi level"}, "ground_state": {"method": "r²SCAN+rVV10", "program": "our DFT code", "energy_above_hull_meV_per_atom": 0, "magnetic_order": "none"}, "run_times": {"this_property": ["Our DFT code, r²SCAN DFPT permittivity and Born charges with their ground state (12 atoms, 80 k-points, further k-points of its own for the field's response): 55 s on 16 vCPUs (AMD EPYC).", "pydefect, image-charge correction: 1 s on 4 vCPUs (AMD EPYC).", "Its runs, timed or not, include those on its reference."]}}